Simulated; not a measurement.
{"formula": "Zr2Ni", "space_group": "I4/mcm", "property": "sound speeds, the Debye temperature, and rough estimates of the thermal conductivity", "method": {"name": "Christoffel's equation for sound, starting from the crystal as relaxed in vdW-DF2", "program": "VASP 6.6.1", "run_in": "vdW-DF2", "by_quantity": ["Debye temperature, longitudinal speed of sound, transverse speed of sound: vdW-DF2, from the elastic constants"], "in_general": "The elastic constants, from strained cells in the ground state's own method, give the speeds and the Debye temperature. Cahill's model gives the conductivity of a glass, and Slack's formula a rough one for the crystal, with no scattering calculated and the anharmonicity guessed from Poisson's ratio. In our test on 51 measured crystals, with r²SCAN's elastic constants, Slack's was typically off by a factor of 2.6, either way. The ground state's own program gives the stresses. Our own scripts fit the elastic constants to them, and apply the published formulas."}, "values": {"longitudinal_sound_speed_of_a_polycrystal_in_km/s": 4.37, "shear_sound_speed_of_a_polycrystal_in_km/s": 1.5, "Debye_mean_of_the_sound_speeds_in_km/s": 1.66, "highest_sound_speed_in_any_direction_in_km/s": 4.59, "lowest_sound_speed_in_any_direction_in_km/s": 0.9, "acoustic_impedance_of_a_polycrystal_in_MRayl": 29.7, "Debye_temperature_from_the_elastic_constants_in_K": 183, "least_lattice_thermal_conductivity_at_300_K_by_Cahill's_model_in_W/(m_K)": 0.53, "lattice_thermal_conductivity_at_300_K_by_Slack's_formula_in_W/(m_K)": null}, "structure": {"cell": {"a": 6.612, "c": 5.383}, "sites": [["Zr", "8h", 0.1629, 0.6629, 0], ["Ni", "4a", 0, 0, 0.25]], "relaxed_in": "vdW-DF2", "starting_structure": "a measured one from the Crystallography Open Database"}, "notes_on_the_results": {"notes": ["Sound, from the elastic constants by VASP's vdW-DF2: in a polycrystal 4.37 km/s lengthwise and 1.50 in shear, from a bulk modulus of 109 GPa, a shear modulus of 15.3 GPa and a density of 6.81 g/cm³. Its acoustic impedance is 29.7 MRayl.", "The three waves' speeds in km/s are 4.59, 1.65 and 0.90 along a; 4.49, 1.65 and 1.65 along c. Over all directions they range from 0.90 to 4.59.", "Debye temperature: 183 K, from a mean speed of 1.66 km/s, which is over the single crystal's directions and weights the slowest waves most.", "Cahill's model gives 0.53 W/(m K) at 300 K for the conductivity that its lattice would have as a glass, which is roughly the least that it could have.", "In vdW-DF2 it is a metal, whose electrons carry and scatter heat, so Slack's estimate is left out."]}, "run_times": {"this_calculation": ["The learned potential PET-OMat, finite-difference Hessian to precondition DFT's relaxation, 4 runs (6 atoms): 8 to 9 s each on 4 vCPUs (AMD EPYC), summing to 35 s.", "VASP, vdW-DF2 relaxation in a fixed cell for the elastic constants, 4 runs (6 atoms, 13×13×13 k-mesh): from 14 min to 46 min (both of those: 3 steps) on 16 vCPUs (AMD EPYC), summing to 1.9 h.", "Together these used 30 vCPU-hours."]}}